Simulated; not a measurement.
{"material": "amorphous B₆₉Ca₂₁Si₁₀ oxide", "nominal_atomic_percent": {"B": 28.22, "Ca": 8.59, "O": 59.1, "Si": 4.09}, "how_its_cells_were_made": "The learned potential PET-MAD-S 1.6 cooled 6 melts of about 99 atoms (starting temperature 2900 to 3200 K) at 81 to 89 K/ps, with its pressure corrected to DFT's, to 45% of their starting temperature, and then to 300 K in a few ps. VASP, in r²SCAN+rVV10 without spin, then relaxed each glass's atoms and volume at 0 K. Springs kept the hot anions from pairing. So fast a quench leaves more disorder than a real glass has, and the composition may really crystallise or unmix.", "cell": "Number 1 of 6. One cell's values scatter about the glass's.", "atoms_in_the_cell": {"B": 28, "Ca": 9, "O": 59, "Si": 4}, "structure": {"method": "A learned potential's quench, last relaxed in r²SCAN+rVV10 by our DFT code.", "cubic_cell_side_angstrom": 10.653, "positions_angstrom": {"B": [[8.37, 9.71, 6.15], [0.82, 3.55, 7.01], [4.75, 2.79, 3.15], [5.13, 6.1, 7.74], [2.54, 9.67, 6.58], [6.7, 3.44, 4.66], [0.18, 9.92, 6.25], [7.2, 6.82, 9.0], [7.24, 7.69, 2.4], [0.8, 3.6, 4.55], [2.14, 1.31, 9.68], [7.16, 9.95, 8.12], [10.06, 5.61, 1.38], [1.12, 2.65, 2.33], [4.12, 0.38, 3.0], [9.91, 8.24, 4.92], [5.15, 5.42, 5.28], [0.44, 7.7, 0.57], [5.24, 6.66, 2.86], [4.79, 4.03, 0.94], [8.64, 7.38, 0.35], [8.38, 2.41, 3.12], [7.99, 1.43, 5.16], [0.28, 3.08, 9.34], [8.29, 0.23, 10.1], [1.54, 7.46, 7.2], [6.37, 9.95, 3.0], [6.39, 0.36, 0.87]], "Ca": [[3.49, 9.29, 0.65], [7.64, 6.7, 6.04], [3.75, 8.52, 4.35], [2.63, 5.8, 2.41], [5.34, 0.96, 6.1], [10.22, 5.88, 8.93], [5.2, 1.73, 9.44], [0.39, 9.75, 9.26], [7.62, 4.44, 1.4]], "O": [[1.17, 4.17, 9.95], [0.9, 2.58, 3.66], [9.9, 4.6, 2.17], [0.76, 7.71, 8.24], [0.92, 1.77, 9.24], [1.48, 8.47, 0.4], [1.96, 3.58, 1.77], [6.09, 0.07, 8.12], [8.13, 6.27, 8.17], [8.22, 10.05, 9.06], [3.55, 10.24, 5.95], [9.03, 5.92, 0.43], [9.63, 10.21, 6.75], [10.56, 3.62, 8.05], [10.1, 6.89, 4.66], [4.36, 7.3, 2.07], [0.56, 1.73, 1.49], [6.46, 4.77, 5.13], [6.62, 8.62, 3.26], [8.64, 2.28, 1.78], [9.51, 0.4, 0.07], [4.75, 3.94, 2.35], [4.81, 6.28, 4.11], [2.52, 0.05, 9.63], [0.53, 6.48, 1.29], [5.34, 10.56, 3.69], [7.05, 10.59, 2.01], [5.83, 6.74, 8.73], [7.49, 9.05, 7.1], [5.46, 2.69, 4.28], [2.59, 8.27, 6.76], [7.32, 2.51, 5.64], [1.19, 4.87, 4.21], [0.28, 3.35, 5.77], [6.59, 6.46, 2.44], [5.81, 3.57, 0.24], [5.4, 6.41, 6.42], [7.5, 7.49, 10.16], [3.01, 2.29, 10.26], [7.56, 3.45, 3.45], [3.23, 10.1, 2.73], [2.01, 7.24, 3.97], [4.18, 5.17, 8.07], [8.33, 7.93, 1.68], [3.67, 4.7, 0.38], [8.64, 8.65, 5.14], [7.21, 0.96, 10.54], [0.33, 9.05, 5.17], [8.79, 1.49, 4.03], [3.96, 1.73, 2.77], [1.32, 10.3, 6.91], [9.9, 8.0, 10.55], [2.15, 3.65, 7.22], [1.27, 6.31, 6.44], [4.53, 2.61, 7.43], [5.11, 0.22, 0.63], [9.76, 2.98, 10.21], [4.04, 4.56, 5.56], [7.64, 0.21, 5.63]], "Si": [[1.02, 6.37, 4.83], [9.8, 1.87, 0.74], [2.41, 3.69, 0.18], [3.75, 3.94, 7.04]]}}, "density": {"method": "The volume that VASP's r²SCAN+rVV10 gave after the learned potential's quench.", "known_error": "It was 4% from the measured density (root mean square) in 45 oxide glasses and dense films.", "g_per_cm3": 2.36}, "thermal_conductivity": {"method": "Calculated by the harmonic theory of Allen and Feldman, in r²SCAN+rVV10 without spin, by our plane-wave PAW DFT code. That relaxed the cell's atoms again at its volume, to 0.003 eV/Å, and found its force constants by perturbation theory, at 500 eV and Γ. They were interpolated to 4×4×4 wavevectors, with the long-ranged forces of the Born charges. A mode's diffusivity sums its couplings to the others by the heat flux, and we gave that sum's delta function a Gaussian's standard deviation of 1.8 meV, which is four spacings of the lower half of the modes. The modes have Bose–Einstein statistics, and the structure is frozen at every temperature. Anharmonicity, the long free paths of sound waves, any electrons' heat and a film's interfaces are left out.", "known_error": "It usually reads low, and it failed its check on films. For about 55 bulk oxide glasses at room temperature, it gave a median 0.8 of the measured value, and 0.65 to 1.1 for eight in ten. About a quarter of those were measured as diffusivities, which we multiplied by our own heat capacities. For 19 oxide and nitride films the median was 0.8 too, but that range was 0.5 to 1.6, and it predicted the changes between one laboratory's films no better than assuming none. In–Zn and In–Ga–Zn oxides read 0.45 to 0.75, and no oxide of Hf or Zr could be checked. Other temperatures are nearly unchecked, and the cold values can be much lower still, as Si₃N₄'s was at 100 K.", "at_300_k_w_per_m_k": 0.621, "along_x_y_and_z_at_300_k_w_per_m_k": [0.587, 0.576, 0.699], "by_temperature_w_per_m_k": {"100 K": 0.33, "150 K": 0.44, "200 K": 0.516, "250 K": 0.574, "300 K": 0.621, "400 K": 0.691, "500 K": 0.741, "600 K": 0.777}}, "dielectric_response": {"method": "Perturbation theory in r²SCAN+rVV10 by our DFT code, on a shifted 2×2×2 mesh, with the ions' part from the harmonic modes at Γ. One soft mode can dominate that part in a cell.", "known_error": "These weren't themselves checked against measurements. In 356 oxide cells both constants were a median 2% above those of a method in VASP, whose static constant erred by about 25% against measured oxides. That one was 1.6 to 1.8 times too high for five of nine films with much La or Zr, and only 0.4 to 0.6 of the four highest measured constants, those of Nb₂O₅, SrTa₂O₆, LaLuO₃ and a bismuth borate.", "electronic_dielectric_constant": 2.43, "static_dielectric_constant": 5.81, "mean_born_charges_e": {"B": 2.17, "Ca": 2.35, "O": -1.6, "Si": 3.15}}, "run_times": ["r²SCAN+rVV10 relaxation, perturbation theory with a field and Allen–Feldman sums in our DFT code (100 atoms): 348 s on 16 vCPUs (AMD EPYC)."]}